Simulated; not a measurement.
{"formula": "CaNiRh", "space_group": "Imma", "property": "plasma frequency and Fermi velocity", "method": {"name": "r²SCAN", "program": "The DFT code and BoltzTraP2 26.3.1", "known_error": "In our tests on 28 metals, its plasma frequencies missed the measured ones by 13% in the median and were mostly too high, most of all in the magnets Fe and FeSn, at 1.7 and 2.6 times the measured."}, "notes": ["BoltzTraP2 interpolated the bands from 2101 irreducible k-points. The sums over the Fermi surface are at 300 K, without spin–orbit coupling, averaged over magnetic domains. The plasma frequency is Drude's, unscreened. All electrons are taken to have one mean free path λ, which isn't calculated. Correlations that make electrons heavier are left out.", "These are the figures of the magnetic order that is given, and can change much with that order."], "caution": "The crystal's structure or ground state is in some doubt; see the notes after the results.", "structure": {"cell": {"a": 5.048, "b": 5.333, "c": 7.254}, "sites": [["Ca", "4e", 0, 0.25, 0.6239], ["Ni", "4c", 0.25, 0.25, 0.25], ["Rh", "4a", 0, 0, 0]], "relaxed_in": "r²SCAN", "starting_structure": "a calculated one, made by putting other elements into a structure from the Materials Project or the Crystallography Open Database and relaxing it with the learned potential PET-OMat"}, "values": {"plasma_frequency_eV": 3.23, "rms_fermi_velocity_1e5_m_per_s": 3.34, "resistivity_times_mean_free_path_1e-16_ohm_m2": 16.9, "lowest_plasma_frequency_eV": 2.93, "highest_plasma_frequency_eV": 3.59, "resistivity_times_mean_free_path_along_best_axis_1e-16_ohm_m2": 15.8, "resistivity_times_mean_free_path_along_worst_axis_1e-16_ohm_m2": 18.2}, "ground_state": {"method": "r²SCAN", "program": "dft", "energy_above_hull_meV_per_atom": 12, "magnetic_order": "antiferromagnetic", "kind_of_order_is_decided_in_this_method": false}, "notes_on_the_results": {"notes": ["The plasma frequency is 3.59 eV along b, 3.15 along c and 2.93 along a, with a root mean square of 3.23. On their own k-mesh, these sums have 0.58 states per eV and atom at the Fermi level.", "The resistivity times λ is 15.8 × 10⁻¹⁶ Ω m² along b, 17.0 along c and 18.2 along a, with a harmonic mean of 16.9.", "The remaining notes are on the crystal's structure and ground state.", "The crystal lies 12 meV per atom above another structure of this formula, one from our own calculations in space group P4_122.", "The magnetic order is undecided, since the lowest states are too close to rank with confidence. Only some starts reach its moments, and DFT often gives such a metal moments that the real one lacks, so this one's may not be real."]}, "run_times": {"this_property": ["r²SCAN single point with band energies, 10 runs (12 atoms, 500 k-points, spin-polarised): from 57 s (bands at 115 k-points) to 80 s (bands at 320 k-points) on 16 vCPUs (AMD EPYC), summing to 11 min.", "BoltzTraP2, band interpolation and Boltzmann transport, 4 runs (12 atoms, 16 bands): from 5 s (115 irreducible k-points) to 23 s (2,101 irreducible k-points) on 4 vCPUs, summing to 40 s.", "r²SCAN single point with band energies, 2 runs (12 atoms, 500 k-points, spin-polarised): 46 s (bands at 420 k-points) and 64 s (bands at 320 k-points) on 16 vCPUs (AMD EPYC).", "Together these used 3.6 vCPU-hours."]}}